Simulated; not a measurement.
{"material": "amorphous SiO₂/largely crystalline HfO₂ with an oxide layer of 50% P and 50% W", "family": "dipole layers between amorphous silica and largely crystalline hafnia", "design": {"dopant": "W", "codopant": "P", "share": 50}, "added_cations_1e14_per_cm2": {"P": 3.63, "W": 3.63}, "method": "Learned potentials made this structure. NEP89 quenched the two films, and PET-MAD relaxed them, and then, with every mass set to 25 u, melted the middle of the stack at 5000 K, held it at 3200 K for 4.5 ps, cooled it to 1400 K in 9 ps and then to 100 K, and relaxed it. r²SCAN at 500 eV (PAW, Γ point, dipole correction) then relaxed it for up to 12 steps, towards 0.12 eV/Å. Atoms tagged 0 stayed where the potentials put them, and those tagged 2 moved as one body. The undoped stacks' and crystalline oxides' values were calculated beforehand in the DFT code, with the same PAW files. A threshold shift is the vacuum step of a blank, which is the same stack with a layer of HfO₂, less this stack's. In trials with P alone, no chain of bonds joined the silica to the hafnia in 3 of 16 cells. The shift of such a cell is that of two separate faces with the oxide between them, and not of a bonded gate stack.", "check_against_measurements": "This method missed its check: for six elements, differences between mean shifts were 0.32 V off, where 0.25 was allowed and predicting no change gives 0.44. That supports a large change's direction, and not its size. The other quantities are unchecked. No measured shift was compared for P. No measured shift was compared for W.", "limits": "There is no silicon channel, gate metal or fixed charge, and the layer was put at the interface by hand. The potentials have no explicit long-range electrostatics. PET-MAD's energies favour large dipoles more than r²SCAN's do, so it probably exaggerates differences between layers. The slab's free faces can set its gap. The melt's height is fixed by an assumed volume for each oxide, which the added thickness mostly repeats.", "note": "This is one small glass. Its step scatters from glass to glass by 0.6 to 1.2 V, depending on the layer, so only the mean of many is a prediction. A state's shares are as the DFT code divides it among the atoms, and another division would give other shares.", "zero_of_the_shifts": "The blank only adds HfO₂ to HfO₂, which should shift nothing, yet its vacuum step lies 0.26 ± 0.05 V from that of the stack with no layer, for an unknown cause. So the zero of these shifts is unsure by about that much, and those from the blank were mostly more negative than the measured ones.", "threshold_shift_of_all_cells_V": {"mean": -0.335, "standard_error": 0.097, "cells": 124, "mean_from_the_stack_with_no_layer": -0.058}, "r2SCAN": {"vacuum_step_hafnia_less_silica_eV": -0.475, "slab_gap_eV": 1.819, "highest_filled_state_shares": {"O": 0.95, "Si": 0.0, "Hf": 0.05, "W": 0.0, "P": 0.0}, "lowest_empty_state_shares": {"O": 0.4, "Si": 0.0, "Hf": 0.01, "W": 0.57, "P": 0.02}, "threshold_shift_V": -1.2, "largest_force_left_eV_per_angstrom": 0.068, "dopants": {"P": {"effective_coordination_number": 3.86, "oxygen_bond_angstrom": 1.536, "share_of_its_oxygens_on_Si": 0.19, "share_of_its_oxygens_on_Hf": 0.5}, "W": {"effective_coordination_number": 4.52, "oxygen_bond_angstrom": 1.836, "share_of_its_oxygens_on_Si": 0.0, "share_of_its_oxygens_on_Hf": 0.65}}, "Si_O_Si_bridges": 46, "oxygens_on_one_Si": 4, "O_O_bonds": 0}, "structure_from_the_learned_potentials": {"cell_angstrom": [10.5, 10.5, 31.0], "elements": "O O O Si O O O Si Si Si O O O O Si O O O O O O O O O O Si Si O O O Si Si O Si O O Si O O O Si Si Si O Si O O Si O O O O O O O O Si O Si O O Si Si O Si O Si Si O Si O O O Hf O O Hf O O Hf O O O Hf O O Hf Hf Hf O O Hf Hf O O O Hf Hf O O O O O O O Hf O Hf Hf Hf O O O O O O O Hf O O Hf O O Hf O Hf O O O Hf Hf O Hf O O O O O O O O Hf Hf O W P O O O O W O O O O O W O O O P O O W O O P O O O O P O O", "tags": "100111011010110110000010100110101110001000001010011100100010110000110111221221111112122221112211212222122111121212221111221121111111212112222121111111111111111111111111111111", "positions_angstrom": [[7.582, 2.689, 12.41], [8.244, 7.063, 5.31], [1.873, 1.411, 7.129], [3.573, 4.145, 12.141], [3.588, 5.768, 12.422], [2.326, 6.356, 10.329], [1.326, 9.439, 7.398], [7.527, 6.336, 11.092], [10.036, 2.715, 9.73], [7.905, 9.722, 8.605], [10.395, 2.095, 12.696], [9.821, 8.393, 6.588], [9.808, 8.567, 12.825], [2.311, 3.264, 12.695], [4.308, 3.884, 6.518], [2.25, 0.683, 11.93], [5.921, 3.141, 10.226], [9.495, 9.501, 8.935], [7.973, 9.884, 5.395], [5.726, 4.216, 5.795], [7.394, 2.097, 5.662], [3.8, 10.243, 7.623], [0.263, 7.164, 15.753], [7.485, 3.846, 7.712], [7.51, 5.993, 9.498], [7.238, 3.66, 6.099], [0.405, 1.994, 6.878], [0.984, 2.635, 10.467], [6.753, 5.126, 11.819], [1.698, 5.361, 7.865], [5.776, 8.752, 10.776], [2.68, 9.256, 8.246], [3.513, 3.981, 10.538], [3.058, 9.869, 11.324], [9.018, 1.723, 10.516], [7.784, 0.582, 7.725], [1.443, 4.853, 6.335], [3.001, 4.612, 5.824], [1.89, 9.948, 17.74], [8.394, 4.509, 5.32], [8.338, 4.94, 8.57], [3.43, 1.327, 7.519], [1.965, 6.646, 8.804], [0.536, 7.417, 8.861], [9.556, 6.929, 13.022], [4.382, 4.26, 8.122], [9.358, 4.183, 9.606], [0.031, 8.687, 7.991], [7.431, 8.528, 7.567], [2.498, 9.709, 9.802], [4.732, 9.922, 11.354], [9.075, 6.35, 11.61], [0.649, 3.451, 6.242], [0.347, 5.81, 5.531], [6.755, 9.611, 9.763], [4.195, 2.248, 6.431], [9.213, 5.822, 5.846], [9.158, 5.789, 7.473], [6.346, 3.564, 11.771], [9.852, 1.128, 5.998], [4.681, 7.525, 10.523], [1.393, 2.117, 11.968], [8.248, 0.815, 6.171], [3.086, 7.684, 8.186], [8.273, 8.459, 6.152], [10.147, 2.132, 8.274], [3.364, 7.017, 11.376], [4.471, 3.307, 9.447], [3.798, 1.894, 8.991], [8.888, 1.754, 12.119], [2.764, 8.401, 12.052], [6.919, 7.802, 11.501], [9.199, 1.018, 23.414], [5.275, 9.855, 24.115], [8.797, 1.004, 16.621], [4.002, 2.712, 25.312], [5.474, 6.175, 23.802], [7.713, 6.443, 20.121], [7.642, 9.234, 22.031], [3.657, 4.269, 21.251], [2.35, 10.486, 15.494], [2.408, 2.504, 21.898], [10.297, 2.357, 21.611], [2.895, 7.738, 25.059], [7.382, 6.621, 22.748], [1.107, 4.388, 23.619], [5.368, 2.642, 23.772], [7.829, 0.975, 24.95], [0.437, 6.384, 23.602], [2.532, 9.601, 21.32], [0.77, 5.344, 18.148], [1.075, 6.295, 20.022], [2.655, 4.391, 24.922], [3.456, 9.693, 25.507], [8.953, 3.919, 23.112], [4.779, 6.035, 21.679], [0.036, 2.586, 23.879], [3.558, 0.864, 21.336], [6.074, 8.124, 24.604], [6.923, 5.963, 25.3], [3.861, 4.295, 23.277], [6.389, 4.361, 23.395], [3.817, 2.947, 19.682], [8.789, 9.496, 24.913], [1.2, 8.333, 24.149], [8.905, 7.913, 21.117], [9.582, 7.86, 23.078], [6.903, 7.413, 18.591], [6.402, 9.814, 20.609], [8.05, 7.597, 24.474], [8.596, 6.65, 14.244], [9.198, 2.645, 25.432], [5.22, 6.908, 14.827], [1.524, 2.721, 25.484], [1.625, 6.146, 25.363], [1.179, 0.729, 23.944], [5.387, 8.236, 19.855], [7.976, 4.967, 21.622], [5.014, 0.679, 20.006], [5.09, 2.678, 21.681], [10.286, 9.825, 23.351], [3.928, 7.765, 23.401], [4.929, 9.588, 22.0], [8.696, 7.746, 15.961], [6.212, 0.032, 25.69], [5.785, 2.542, 19.626], [7.224, 3.606, 20.456], [1.846, 1.006, 19.934], [8.552, 0.239, 12.642], [3.75, 7.831, 21.27], [1.132, 9.468, 19.785], [10.328, 9.609, 21.377], [7.961, 4.289, 24.798], [9.893, 5.919, 21.448], [6.492, 0.914, 23.386], [1.981, 6.64, 21.866], [4.324, 0.262, 17.21], [6.722, 2.728, 25.28], [9.353, 6.021, 24.81], [3.878, 0.916, 23.436], [4.08, 6.003, 25.321], [0.418, 0.282, 16.315], [2.754, 1.111, 25.083], [7.257, 0.903, 19.034], [1.069, 2.592, 20.467], [9.196, 9.752, 13.656], [0.816, 2.248, 16.564], [0.537, 6.239, 13.416], [0.806, 4.704, 15.44], [5.118, 6.569, 17.605], [8.415, 10.418, 17.962], [7.928, 6.499, 17.204], [5.592, 4.129, 18.169], [9.023, 3.959, 16.928], [10.015, 0.139, 18.818], [7.972, 8.942, 19.504], [0.184, 3.875, 17.196], [9.799, 9.183, 16.881], [3.597, 5.05, 16.797], [10.352, 10.426, 14.381], [3.119, 10.078, 16.758], [1.653, 4.367, 20.546], [2.4, 7.797, 19.594], [3.984, 6.83, 15.965], [8.117, 9.251, 14.566], [3.511, 8.501, 16.472], [4.49, 5.147, 18.092], [3.727, 5.463, 19.347], [10.349, 7.821, 19.611], [7.305, 9.04, 17.183], [4.974, 3.476, 12.66], [0.949, 6.12, 14.919], [0.143, 2.985, 18.93], [2.486, 6.45, 14.899]]}, "structure_after_r2SCAN": {"cell_angstrom": [10.5, 10.5, 31.0], "elements": "O O O Si O O O Si Si Si O O O O Si O O O O O O O O O O Si Si O O O Si Si O Si O O Si O O O Si Si Si O Si O O Si O O O O O O O O Si O Si O O Si Si O Si O Si Si O Si O O O Hf O O Hf O O Hf O O O Hf O O Hf Hf Hf O O Hf Hf O O O Hf Hf O O O O O O O Hf O Hf Hf Hf O O O O O O O Hf O O Hf O O Hf O Hf O O O Hf Hf O Hf O O O O O O O O Hf Hf O W P O O O O W O O O O O W O O O P O O W O O P O O O O P O O", "tags": "100111011010110110000010100110101110001000001010011100100010110000110111221221111112122221112211212222122111121212221111221121111111212112222121111111111111111111111111111111", "positions_angstrom": [[7.586, 2.709, 12.393], [8.244, 7.063, 5.31], [1.873, 1.411, 7.129], [3.56, 4.152, 12.148], [3.552, 5.776, 12.439], [2.322, 6.354, 10.327], [1.326, 9.439, 7.398], [7.525, 6.359, 11.128], [10.012, 2.682, 9.746], [7.905, 9.722, 8.605], [10.393, 2.062, 12.721], [9.821, 8.393, 6.588], [9.697, 8.603, 13.135], [2.3, 3.267, 12.694], [4.308, 3.884, 6.518], [2.245, 0.688, 11.928], [5.917, 3.145, 10.224], [9.495, 9.501, 8.935], [7.973, 9.884, 5.395], [5.726, 4.216, 5.795], [7.394, 2.097, 5.662], [3.8, 10.243, 7.623], [-0.063, 7.112, 16.012], [7.485, 3.846, 7.712], [7.569, 6.018, 9.528], [7.238, 3.66, 6.099], [0.405, 1.994, 6.878], [0.959, 2.632, 10.486], [6.727, 5.139, 11.807], [1.698, 5.361, 7.865], [5.755, 8.757, 10.769], [2.68, 9.256, 8.246], [3.512, 3.99, 10.541], [3.043, 9.872, 11.321], [9.028, 1.663, 10.552], [7.784, 0.582, 7.725], [1.443, 4.853, 6.335], [3.001, 4.612, 5.824], [1.686, 9.891, 18.053], [8.394, 4.509, 5.32], [8.338, 4.94, 8.57], [3.43, 1.327, 7.519], [1.965, 6.646, 8.804], [0.536, 7.417, 8.861], [9.365, 6.968, 13.25], [4.382, 4.26, 8.122], [9.325, 4.148, 9.614], [0.031, 8.687, 7.991], [7.431, 8.528, 7.567], [2.485, 9.715, 9.797], [4.715, 9.925, 11.34], [9.017, 6.418, 11.779], [0.649, 3.451, 6.242], [0.347, 5.81, 5.531], [6.745, 9.602, 9.752], [4.195, 2.248, 6.431], [9.213, 5.822, 5.846], [9.158, 5.789, 7.473], [6.338, 3.574, 11.772], [9.852, 1.128, 5.998], [4.661, 7.525, 10.527], [1.38, 2.115, 11.983], [8.248, 0.815, 6.171], [3.086, 7.684, 8.186], [8.273, 8.459, 6.152], [10.147, 2.132, 8.274], [3.345, 7.021, 11.385], [4.466, 3.309, 9.452], [3.798, 1.894, 8.991], [8.878, 1.734, 12.162], [2.742, 8.408, 12.045], [6.887, 7.82, 11.51], [9.019, 1.004, 23.737], [5.096, 9.84, 24.438], [8.499, 0.998, 16.906], [3.822, 2.698, 25.635], [5.295, 6.161, 24.125], [7.516, 6.423, 20.414], [7.427, 9.193, 22.341], [3.477, 4.272, 21.585], [2.096, 10.46, 15.811], [2.239, 2.484, 22.216], [10.117, 2.327, 21.94], [2.715, 7.723, 25.382], [7.215, 6.598, 23.067], [0.927, 4.374, 23.942], [5.189, 2.628, 24.095], [7.649, 0.961, 25.273], [0.258, 6.37, 23.925], [2.337, 9.579, 21.642], [0.576, 5.324, 18.461], [0.879, 6.274, 20.35], [2.475, 4.377, 25.245], [3.276, 9.678, 25.83], [8.776, 3.912, 23.434], [4.613, 6.021, 22.0], [-0.143, 2.572, 24.202], [3.383, 0.831, 21.664], [5.894, 8.109, 24.927], [6.744, 5.948, 25.622], [3.681, 4.281, 23.6], [6.209, 4.346, 23.718], [3.64, 2.963, 19.99], [8.609, 9.482, 25.236], [1.021, 8.318, 24.472], [8.708, 7.896, 21.431], [9.404, 7.854, 23.39], [6.698, 7.39, 18.893], [6.212, 9.795, 20.913], [7.87, 7.582, 24.797], [8.308, 6.719, 14.399], [9.018, 2.631, 25.755], [4.914, 6.763, 15.116], [1.344, 2.707, 25.807], [1.445, 6.132, 25.686], [0.999, 0.715, 24.267], [5.196, 8.216, 20.156], [7.791, 4.95, 21.942], [4.828, 0.664, 20.313], [4.901, 2.657, 21.996], [10.106, 9.811, 23.674], [3.749, 7.751, 23.724], [4.734, 9.581, 22.302], [8.385, 7.775, 16.163], [6.033, 0.018, 26.013], [5.597, 2.534, 19.955], [7.046, 3.592, 20.773], [1.673, 0.988, 20.251], [8.5, 0.267, 12.779], [3.565, 7.815, 21.588], [0.934, 9.448, 20.106], [10.126, 9.617, 21.685], [7.781, 4.274, 25.12], [9.702, 5.905, 21.754], [6.312, 0.899, 23.708], [1.807, 6.611, 22.183], [4.109, 0.181, 17.485], [6.543, 2.713, 25.603], [9.174, 6.007, 25.133], [3.699, 0.901, 23.759], [3.9, 5.989, 25.644], [0.188, 0.269, 16.674], [2.574, 1.097, 25.406], [7.08, 0.894, 19.351], [0.898, 2.57, 20.806], [9.042, 9.818, 13.9], [0.541, 2.235, 16.898], [0.279, 6.182, 13.701], [0.457, 4.649, 15.743], [4.878, 6.554, 17.898], [8.175, 10.396, 18.234], [7.648, 6.519, 17.411], [5.411, 4.148, 18.492], [8.752, 3.951, 17.403], [9.851, 0.107, 18.997], [7.777, 8.92, 19.784], [-0.071, 3.861, 17.556], [9.521, 9.156, 17.094], [3.36, 4.99, 17.151], [10.128, 10.526, 14.687], [2.889, 10.02, 17.047], [1.473, 4.347, 20.872], [2.2, 7.778, 19.917], [3.698, 6.742, 16.278], [7.894, 9.34, 14.739], [3.266, 8.445, 16.702], [4.282, 5.133, 18.428], [3.534, 5.477, 19.682], [10.159, 7.809, 19.934], [7.032, 9.051, 17.457], [4.965, 3.483, 12.656], [0.643, 6.057, 15.214], [-0.038, 2.968, 19.275], [2.192, 6.354, 15.22]]}, "run_times": ["melt and quench of 2 cells with the learned potential PET-MAD, 64 runs (174 atoms): 2,220 to 6,675 s each on 4 vCPUs (AMD EPYC, Intel Xeon).", "r²SCAN relaxation, 128 runs (174 atoms): 137 to 687 s each on 16 vCPUs (AMD EPYC, Intel Xeon).", "HSE06 single point, 4 runs (174 atoms): 412 to 804 s each on 16 vCPUs (AMD EPYC, Intel Xeon)."]}